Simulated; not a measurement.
{"formula": "C14H9N3O3", "space_group": "P2_1", "property": "relaxed structure and formation energy", "method": {"name": "r²SCAN+rVV10", "program": "dft", "known_error": "On molecular and organic crystals with hydrogen in our tests, none with a Hubbard U, it put 14 formation energies 0.1 eV per atom below their measured enthalpies, and made volumes 5% too small, on average. Its competing phases and elements may have used any of our builds. Put on one zero, their energies agreed within 0.13 meV per atom in nine of ten, but about one magnetic run in fifty ended in another state."}, "notes": ["The hull is built from a list of measured and predicted phases of these elements, in the same method. Most of those were relaxed by a learned potential and then loosely by DFT, which in a few left the potential's cell as it was.", "The formation energy leaves out zero-point energy, which matters with so much hydrogen.", "The cohesive energy is relative to free atoms, and not to free molecules.", "An organic compound can lie far above the hull and still keep, since its bonds change only over high barriers.", "The groups are judged by their atoms' distances, and leave out bonds to metals.", "A label such as C1 counts that element's sites, in the structure's order.", "The formation energy is relative to graphite, H₂ molecules, O₂ molecules and N₂ molecules.", "Our list of phases has no other structure of this formula, so none was compared.", "In a crystal of molecules, the gap in r²SCAN+rVV10 was typically 35 to 45% narrower than by G₀W₀ in our tests."], "structure": {"cell": {"a": 5.874, "b": 5.417, "c": 17.93, "beta": 93.38}, "sites": [["C", "2a", 0.0288, -0.0058, 0.4116], ["C", "2a", 0.0514, 0.1642, 0.3555], ["C", "2a", 0.0729, 0.9872, 0.1712], ["C", "2a", 0.0778, 0.1114, 0.8857], ["C", "2a", 0.0884, 0.302, 0.8341], ["C", "2a", 0.1028, 0.6038, 0.0676], ["C", "2a", 0.1209, 0.8404, 0.6602], ["C", "2a", 0.1624, 0.5, 0.5445], ["C", "2a", 0.2529, 0.9698, 0.1247], ["C", "2a", 0.2701, 0.1534, 0.7303], ["C", "2a", 0.2726, 0.782, 0.0729], ["C", "2a", 0.3144, 0.8463, 0.6159], ["C", "2a", 0.3309, 0.6738, 0.5577], ["C", "2a", 0.4628, 0.1657, 0.6858], ["H", "2a", 0.0592, 0.1405, 0.2093], ["H", "2a", 0.1125, 0.4564, 0.027], ["H", "2a", 0.1597, 0.8556, 0.4227], ["H", "2a", 0.2011, 0.1695, 0.3231], ["H", "2a", 0.1747, 0.3685, 0.4994], ["H", "2a", 0.2086, 0.9703, 0.8885], ["H", "2a", 0.4165, 0.7763, 0.0382], ["H", "2a", 0.4034, 0.7999, 0.3009], ["H", "2a", 0.4773, 0.6816, 0.5236], ["O", "2a", 0.27, 0.3164, 0.7881], ["O", "2a", 0.4325, 0.2982, 0.1849], ["O", "2a", 0.4258, 0.6581, 0.9155], ["N", "2a", 0.1022, 1.0006, 0.7181], ["N", "2a", 0.4314, 0.1552, 0.1321], ["N", "2a", 0.4836, 0.0163, 0.6297]], "relaxed_in": "r²SCAN+rVV10", "before_relaxation": {"source": "a measured one from the Crystallography Open Database", "space_group": "P2_1", "cell": {"a": 6.064, "b": 5.368, "c": 18.244, "beta": 91.78}, "sites": [["C", "2a", 0.0215, 0, 0.4126], ["C", "2a", 0.0437, 0.1665, 0.3562], ["C", "2a", 0.0718, 0.9735, 0.1713], ["C", "2a", 0.0743, 0.104, 0.8887], ["C", "2a", 0.0867, 0.2898, 0.8366], ["C", "2a", 0.1048, 0.5987, 0.0653], ["C", "2a", 0.1248, 0.8397, 0.6609], ["C", "2a", 0.1678, 0.5072, 0.5444], ["C", "2a", 0.2496, 0.9589, 0.1252], ["C", "2a", 0.2685, 0.1453, 0.7329], ["C", "2a", 0.2705, 0.7757, 0.0725], ["C", "2a", 0.3147, 0.8469, 0.6175], ["C", "2a", 0.3319, 0.6781, 0.5588], ["C", "2a", 0.4591, 0.1598, 0.6886], ["H", "2a", 0.0598, 0.1031, 0.2064], ["H", "2a", 0.1133, 0.4732, 0.0288], ["H", "2a", 0.1334, 0.8799, 0.4226], ["H", "2a", 0.1737, 0.1649, 0.3284], ["H", "2a", 0.1817, 0.3929, 0.505], ["H", "2a", 0.1866, 0.9811, 0.893], ["H", "2a", 0.3949, 0.7713, 0.0421], ["H", "2a", 0.4287, 0.7777, 0.2993], ["H", "2a", 0.4576, 0.6826, 0.529], ["O", "2a", 0.2692, 0.3043, 0.7914], ["O", "2a", 0.4252, 0.28, 0.188], ["O", "2a", 0.4391, 0.6582, 0.9141], ["N", "2a", 0.1038, 0.9958, 0.7201], ["N", "2a", 0.4238, 0.1461, 0.134], ["N", "2a", 0.4817, 0.0149, 0.6323]]}}, "values": {"formation_energy_eV_per_atom": -0.044, "energy_above_hull_meV_per_atom": 372, "cohesive_energy_eV_per_atom": 5.28, "band_gap_eV": 2.21, "gap_is_direct": false, "least_direct_gap_eV": 2.28, "density_g_per_cm3": 1.56, "volume_Å3_per_atom": 9.82, "magnetic_order": "none", "covalent_groups_of_non_metals_per_formula_unit": {"C14H9N3O3": 1}, "dimensions_of_bonding": 0, "is_polar": true, "nearest_neighbours_Å": {"C–H": 1.08, "O–N": 1.22, "C–N": 1.3, "C–O": 1.36, "C–C": 1.38}, "neighbours": {"C1, C2, C3, C4, C6, C8, C11 and C13": "1 H at 1.08 Å and 2 C at 1.38 to 1.41 Å (C–C–C 117 to 121°)", "C5": "2 C at 1.38 and 1.39 Å and 1 O at 1.39 Å", "C7, C9 and C12": "1 N at 1.36 to 1.45 Å and 2 C at 1.39 to 1.42 Å", "C10": "1 N at 1.30 Å, 1 O at 1.36 Å and 1 C at 1.42 Å", "C14": "1 H at 1.09 Å, 1 N at 1.30 Å and 1 C at 1.42 Å (N–C–C 121°)", "H1, H2, H3, H4, H5, H6, H7, H8 and H9": "1 C at 1.08 to 1.09 Å", "O1": "2 C at 1.36 and 1.39 Å (117° apart)", "O2 and O3": "1 N at 1.22 to 1.23 Å", "N1 and N3": "2 C at 1.30 to 1.37 Å (116 to 117° apart)", "N2": "2 O at 1.22 and 1.23 Å (124° apart) and 1 C at 1.45 Å"}, "lowest_mixture_of_other_formulas": [{"formula": "NH4CH2O2N", "space_group": "Ibam", "share_of_atoms": 0.569, "formation_energy_eV_per_atom": -0.731, "structure_is_from": "the Materials Project"}, {"formula": "C", "share_of_atoms": 0.431}], "energy_above_that_mixture_meV_per_atom": 372}, "measured": ["Measured at 100 K: a = 6.064 Å, b = 5.368 Å, c = 18.244 Å and β = 91.78° (Hassan et al., Acta Crystallographica E, 2010; COD 2227511). The relaxed volume is 4.0% smaller. In the measured cell, the relaxed fractional coordinates put every atom but H within 0.11 Å of its measured place, and every H within 0.23 Å. A measured place of H is often rough, above all where it was found with X-rays, which hardly see H and put it too near the atom that it is bonded to."], "notes_on_the_results": {"notes": ["DFT reaches this structure both by itself and after a learned potential has taken the relaxation's first steps. No distortion of lower symmetry was looked for, except any that an order of spins or orbitals brings, so the crystal may be unstable against one.", "The strongest bonds, judged by their lengths, form separate C₁₄H₉O₃N₃ groups, and the shortest contact between those is H–O at 2.16 Å. Between atoms other than H it is O–N at 2.86 Å.", "No moments survive from a start with parallel spins.", "The band gap is indirect, from Γ to the zone-boundary point k = (0.5, 0, 0). The least direct gap lies at a point near k = (0.21, 0.39, −0.45). Here k is in the reciprocal axes of the conventional cell."]}, "run_times": {"relaxation_and_ground_state": ["The learned potential PET-MAD, first guess at the structure, which DFT may not use (58 atoms): 42 s on 4 vCPUs (AMD EPYC).", "r²SCAN+rVV10 single point, 2 runs (58 atoms, spin-polarised): 16 s (18 k-points) and 17 s (16 k-points) on 16 vCPUs (AMD EPYC).", "r²SCAN+rVV10 relaxation, 4 runs (58 atoms): from 12 s (18 k-points, 2 steps) to 42 s (16 k-points, 16 steps) on 16 vCPUs (AMD EPYC), summing to 95 s.", "r²SCAN+rVV10 single point with band energies, 2 runs (58 atoms, 18 k-points): 17 s (bands at 37 k-points) and 24 s (bands at 54 k-points) on 16 vCPUs (AMD EPYC).", "Together these used 48 vCPU-minutes."]}}